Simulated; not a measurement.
{"title": "Selective deposition: the packing of a layer of SiMe₃Cl [chlorotrimethylsilane] on bare Ru(0001)", "series": [{"series": "Selective deposition: a layer of SiMe₃Cl [chlorotrimethylsilane] on each surface", "what_changes": "the surface"}, {"series": "Selective deposition: a layer of each inhibitor on bare Ru(0001)", "what_changes": "the inhibitor"}], "layer": "a layer of SiC₃H₈Cl from SiMe₃Cl, held by C–Ru and Cl–Ru bonds", "equation": "SiMe₃Cl → SiC₃H₈Cl* + ½ H₂", "notation": "A star marks what is bound to the surface.", "method": {"slab": "The slab was cut from the bulk crystal, with 4 atomic layers. The lowest 2 are held at the bulk's places. Its pattern was then repeated in a wider cell. For this record DFT relaxed all but the 50 held atoms of the slab's 100 (Ru₁₀₀), in a periodic cell of 13.49 by 13.49 Å at 120° (1.57 nm²) that is 25 Å high.", "dft": "Plane-wave PAW DFT, with a cutoff of 510 eV (around which the plane waves fade out), a 2×2 mesh of k-points shifted from Γ by 0.5 and 0.5 of a step, Gaussian smearing of 0.2 eV and a dipole correction. Each gas is one molecule in a box, at the same cutoff. Structures were converged on r²SCAN+rVV10's own forces, nearly always to 0.04 eV/Å, and to 0.1 unless a doubt says otherwise, by our optimiser, in which a learned potential only chooses the next point. Each energy is then a single point with a search for lower electronic states, magnetic ones included. The values in optB88-vdW, rev-vdW-DF2 and RPBE are such single points on r²SCAN+rVV10's structures, and not those methods' own minima or saddles. RPBE has no dispersion term, so can put a state that dispersion binds, as it does a large adsorbed molecule, far too high.", "form": "Its form is the product of a first reaction on the clean face: scission of one of its C–H bonds. Our rule on r²SCAN+rVV10's rates picked it as the likeliest to last, of the forms that were calculated. The hydrogen that it leaves on the face is taken to go as H₂, with no barrier calculated. The fragment may well go on to lose more, which this layer leaves out.", "search": "Molecules were added one at a time, from 990 starts in all, which the potential PET-MAD (PET-MAD-S 1.6, learned from r²SCAN without spin), with D3(BJ) added, relaxed and ranked. The molecules could change their sites, and evenly spaced starts were tried too. The best were also annealed from 450 K with a second learned potential. At each listed coverage DFT took a few steps from the best few of each search, and relaxed the lowest. A lower packing may exist."}, "known_errors": ["This method's transition states missed our check against measurements: r²SCAN+rVV10 put 18 of 19, mostly of small molecules on silicon and metals, lower against the gas than experiments do, and was off by 0.38 eV on average (76% of their mean size, or 3.7 decades in a rate at 250 °C), and rev-vdW-DF2 by 0.30 eV (59%). A second check judged r²SCAN+rVV10's mean errors by pass marks that we fixed beforehand. Its measurements are mostly of small molecules, and its desorptions mostly of weakly bound ones, near 200 K. The 55 free-energy barriers to desorption from metals were 22% off, mostly too high, which passes, but is no better than guessing one value for all (rev-vdW-DF2 was 30% off, mostly too low, and misses). Without Au and Ag r²SCAN+rVV10's error is 32%, which would miss. The 31 on bare oxides and graphite were 18% off, which passes (rev-vdW-DF2 was 29% off, and misses). The 20 prefactors of desorption were 1.5 decades off, mostly too high, which only just passes, but is no better than guessing one value for all. The 16 free-energy barriers to a first reaction on metals were 26% off, mostly too low, which misses (rev-vdW-DF2 was 26% off, mostly too low, and misses). The 14 free-energy barriers to a layer's decomposition on metals were 51% off, mostly too high, which misses, and is no better than guessing one value for all (rev-vdW-DF2 was 50% off, and misses). The worst was four times too high, in a perfect layer that left its fragments no free site, and 3 more layers gave no value. The 10 chances that a precursor reacts at a collision were 4.2 decades off, too high in 8, which misses, and is no better than guessing one value for all (rev-vdW-DF2 was 4.0 decades off, too high in 8, and misses). About half of those references are our estimates from the dose that saturates a face, whereas the calculation is for its best site. The 12 chances that H₂ or CH₄ reacts at a collision with a metal were 1.6 decades off, too high in 12, which passes (rev-vdW-DF2 was 1.0 decades off, too high in 10, and passes). The 43 full layers' densities were 27% off, which misses. On metals the outcome was right for 42 of 43 molecules that react on heating, and 18 of 27 that leave whole, which misses. Another 5 of its slowest cases hadn't ended. No rate was checked for a precursor of Mo, Ru or Hf, on a native oxide, or for any precursor on a layer.", "Of 30 random early layers that were searched again, twice as hard and from another seed, 28 (nine on conductors) were compared in r²SCAN+rVV10, as the other two had since been given another form. The full layer's count changed in 10 (36%), by one molecule in seven and by two in three, so its density is rough. At the same coverage the mean energy of adding moved by 0.05 eV on average (4% of its mean size), either way. The first molecule's moved by over 0.1 eV in five, and by 0.69 eV (32%) at most.", "Every molecule takes one form, that of the first on the clean face, and counts only if it lies about as close to the face as that. Later reactions, such as further bonds to the face or cross-links, are left out, as are the barriers to adding each molecule. The cell holds a whole number of molecules, so the density comes in steps of 0.63 per nm². A real layer has disorder and gaps that so small a cell can't show.", "Energies are electronic ones, extrapolated to no smearing, with no zero-point, thermal or entropy terms and no spin–orbit coupling. They hold for this slab and coverage, and the slab's size wasn't varied for this case.", "These are calculated steps on ideal slabs, and no forecast of whether or where a film grows, even where the methods agree. A rule that we built on such steps called 22 of 50 published cases of selective deposition rightly (44%), where always saying “no selectivity” gets 25."], "doubts": ["Some of these results are doubtful; see the notes after them."], "coverages": {"about": "An energy of adding is the equation's, for each molecule that was added since the row before, and is negative where that is favourable. Heights are those of each molecule's top atom above the clean face's four highest heavy atoms. The hidden share and the widest opening (a circle's diameter) are of the molecules' van der Waals spheres, seen from straight above. The spacing is the mean distance to the nearest molecule's foot. Charges are Bader's, for each molecule's largest fragment. All but the energies are r²SCAN+rVV10's.", "in_order": [{"molecules": 0, "per_nm2": 0.0, "dipole_e_Å": 0.04, "work_function_eV": 5.14}, {"molecules": 1, "per_nm2": 0.6, "bonds_to_the_face": {"Si–Ru": {"for_each_molecule": 1.0, "mean_Å": 3.01}, "C–Ru": {"for_each_molecule": 3.0, "mean_Å": 2.3}, "Cl–Ru": {"for_each_molecule": 1.0, "mean_Å": 2.54}}, "heights_Å": [5.2], "spacing_Å": 13.5, "hidden_share": 0.21, "widest_opening_Å": 8.9, "charge_e": -0.34, "dipole_e_Å": 0.71, "work_function_eV": 4.36}, {"molecules": 2, "per_nm2": 1.3, "bonds_to_the_face": {"Si–Ru": {"for_each_molecule": 1.0, "mean_Å": 2.69}, "C–Ru": {"for_each_molecule": 3.0, "mean_Å": 2.22}, "Cl–Ru": {"for_each_molecule": 1.0, "mean_Å": 2.51}}, "heights_Å": [4.5, 5.3], "spacing_Å": 5.4, "hidden_share": 0.44, "widest_opening_Å": 6.8, "charge_e": -0.38, "dipole_e_Å": 0.95, "work_function_eV": 4.08}, {"molecules": 3, "per_nm2": 1.9, "bonds_to_the_face": {"Si–Ru": {"for_each_molecule": 0.7, "mean_Å": 2.66}, "C–Ru": {"for_each_molecule": 3.0, "mean_Å": 2.25}, "Cl–Ru": {"for_each_molecule": 1.0, "mean_Å": 2.55}}, "heights_Å": [4.6, 5.2, 5.3], "spacing_Å": 5.2, "hidden_share": 0.65, "widest_opening_Å": 5.4, "charge_e": -0.41, "dipole_e_Å": 1.28, "work_function_eV": 3.68}, {"molecules": 4, "per_nm2": 2.5, "is": "the full layer", "bonds_to_the_face": {"Si–Ru": {"for_each_molecule": 0.5, "mean_Å": 2.34}, "C–Ru": {"for_each_molecule": 3.0, "mean_Å": 2.23}, "Cl–Ru": {"for_each_molecule": 1.0, "mean_Å": 2.55}}, "heights_Å": [4.5, 4.5, 5.4, 5.5], "spacing_Å": 5.3, "hidden_share": 0.87, "widest_opening_Å": 1.7, "charge_e": -0.4, "dipole_e_Å": 1.37, "work_function_eV": 3.57}, {"molecules": 5, "per_nm2": 3.2, "is": "one more than the full layer", "bonds_to_the_face": {"Si–Ru": {"for_each_molecule": 0.2, "mean_Å": 2.34}, "C–Ru": {"for_each_molecule": 2.6, "mean_Å": 2.27}, "Cl–Ru": {"for_each_molecule": 0.8, "mean_Å": 2.53}}, "heights_Å": [4.5, 5.4, 5.4, 5.4, 5.5], "spacing_Å": 4.8, "hidden_share": 0.93, "widest_opening_Å": 1.1, "charge_e": -0.41, "dipole_e_Å": 1.48, "work_function_eV": 3.43}]}, "full_layer": {"criterion": "By our own criterion the layer is full once further molecules would each gain over 0.7 eV less than the first, on average. That is, roughly and within bounds of our own, how much more weakly a molecule could bind and still be taken up and stay at 200 °C.", "molecules": 4, "per_nm2": 2.5, "count_by_each_method_among_the_listed_coverages": {"r²SCAN+rVV10": 4, "rev-vdW-DF2": 4, "optB88-vdW": 4, "RPBE": 4}}, "values": [{"quantity": "the energy of adding the first molecule", "eV": {"r²SCAN+rVV10": -0.9, "rev-vdW-DF2": -0.7, "optB88-vdW": -0.63, "RPBE": 0.73}, "agreement": "The slab's 3 methods with dispersion agree on the sign, and span 0.27 eV, or 30% of r²SCAN+rVV10's value. RPBE, without dispersion, has the opposite sign to r²SCAN+rVV10."}, {"quantity": "the mean energy of adding a molecule, up to the full layer"}], "notes": ["On a 3×3 mesh of k-points, r²SCAN+rVV10 moves the first molecule's energy by +0.02 eV (3%).", "On a 3×3 mesh of k-points, r²SCAN+rVV10 moves the full layer's mean energy by +0.03 eV (3%)."], "structure": {"about": "The full layer as r²SCAN+rVV10 relaxed it, in Å, without the hydrogens on carbon. The vacuum lies along +z.", "cell_in_the_plane": [[13.49, 0.0], [-6.74, 11.68]], "molecules": ["Si 11.93 0.02 14.71; C 13.54 1.69 13.77; C 13.35 -0.83 15.62; C 11.13 1.18 15.97; Cl 10.55 -1.74 14.86", "Si 6.64 0.94 15.34; C 7.82 0.20 14.09; C 5.11 -0.07 15.67; C 7.53 1.32 16.93; Cl 5.93 2.93 14.85", "Si -4.87 7.29 15.43; C -4.18 8.36 14.06; C -4.03 7.73 17.04; C -6.69 7.04 15.71; Cl -4.07 5.36 14.95", "Si 0.97 6.19 14.71; C 2.72 4.50 13.85; C -0.12 5.12 15.81; C 2.36 6.82 15.81; Cl -0.31 8.07 14.83"], "atoms_of_the_face_that_they_are_bonded_to": "Ru 12.15 0.77 12.51; Ru 9.41 0.81 12.31; Ru 6.76 0.74 12.30; Ru 1.40 0.80 12.32; Ru 5.43 3.08 12.33; Ru 2.73 3.17 12.31; Ru -0.03 3.15 12.36; Ru 9.46 5.42 12.34; Ru 4.06 5.44 12.32; Ru 1.38 5.45 12.53; Ru 8.09 7.79 12.35; Ru -0.03 7.80 12.35; Ru -2.73 7.81 12.29; Ru 4.05 10.09 12.35; Ru 1.33 10.14 12.28; Ru -4.05 10.12 12.31"}, "notes_on_the_results": {"doubts": ["In the layer with a hole other bonds changed as DFT relaxed it (1 Si–C parted and 1 Si–Cl parted), which its energy includes."]}, "run_times": ["search for a layer's packing with the learned potential PET-MAD and D3(BJ), 7 runs (113 to 191 atoms): 561 to 2,053 s each on 32 vCPUs (AMD EPYC).", "r²SCAN+rVV10 relaxation, with the learned potential PET-MAD choosing the steps, 5 runs (100 to 152 atoms): 84 to 1,088 s each on 16 vCPUs (AMD EPYC).", "r²SCAN+rVV10 single point, with a search for lower electronic states, 9 runs (100 to 165 atoms): 1,199 to 2,018 s each on 16 vCPUs (AMD EPYC, Intel Xeon).", "anneals by molecular dynamics, and relaxations with a learned potential, and not DFT, 5 runs (113 to 165 atoms): 59 to 116 s each on one shared H100.", "r²SCAN+rVV10 start of a relaxation, with the learned potential PET-MAD choosing the steps, 19 runs (113 to 165 atoms): 163 to 1,100 s each on 16 vCPUs (AMD EPYC, Intel Xeon).", "r²SCAN+rVV10 relaxation of a molecule in the DFT code, with the learned potential PET-MAD choosing the steps, 2 runs (2 to 14 atoms): 13 to 35 s each on 8 vCPUs (AMD EPYC).", "r²SCAN+rVV10 single point of a molecule in the DFT code, with a search for lower electronic states, 2 runs (2 to 14 atoms): 14 to 40 s each on 8 vCPUs (AMD EPYC).", "search for a layer's weakest molecule with the learned potential PET-MAD and D3(BJ) (152 atoms): 46 s on 16 vCPUs (Intel Xeon).", "rev-vdW-DF2 single point, with a search for lower electronic states, 7 runs (100 to 165 atoms): 384 to 1,776 s each on 16 vCPUs (AMD EPYC, Intel Xeon).", "optB88-vdW single point, with a search for lower electronic states, 7 runs (100 to 165 atoms): 578 to 3,394 s each on 16 vCPUs (AMD EPYC, Intel Xeon).", "RPBE single point, with a search for lower electronic states, 7 runs (100 to 165 atoms): 387 to 1,785 s each on 16 vCPUs (AMD EPYC, Intel Xeon).", "rev-vdW-DF2 single point of a molecule in the DFT code, with a search for lower electronic states, 2 runs (2 to 14 atoms): 14 to 34 s each on 8 vCPUs (AMD EPYC).", "optB88-vdW single point of a molecule in the DFT code, with a search for lower electronic states, 2 runs (2 to 14 atoms): 14 to 22 s each on 8 vCPUs (AMD EPYC).", "RPBE single point of a molecule in the DFT code, with a search for lower electronic states, 2 runs (2 to 14 atoms): 7 to 22 s each on 8 vCPUs (AMD EPYC).", "r²SCAN+rVV10 single point, with a search for lower electronic states, 3 runs (100 to 152 atoms): 806 to 1,275 s each on 32 vCPUs (AMD EPYC, Intel Xeon)."]}